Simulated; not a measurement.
{"material": "amorphous SiO₂/largely crystalline HfO₂ with an oxide layer of 50% Lu and 50% Nb, at 3.6×10¹⁴ cations/cm²", "family": "thinner and thicker dipole layers between amorphous silica and largely crystalline hafnia", "design": {"dopant": "Lu", "codopant": "Nb", "share": 50, "cations": 4}, "added_cations_1e14_per_cm2": {"Lu": 1.81, "Nb": 1.81}, "method": "Learned potentials made this structure. NEP89 quenched the two films, and PET-MAD relaxed them, and then, with every mass set to 25 u, melted the middle of the stack at 5000 K, held it at 3200 K for 4.5 ps, cooled it to 1400 K in 9 ps and then to 100 K, and relaxed it. r²SCAN at 500 eV (PAW, Γ point, dipole correction) then relaxed it for up to 12 steps, towards 0.12 eV/Å. Atoms tagged 0 stayed where the potentials put them, and those tagged 2 moved as one body. The undoped stacks' and crystalline oxides' values were calculated beforehand in the DFT code, with the same PAW files. A threshold shift is the vacuum step of a blank, which is the same stack with a layer of HfO₂, less this stack's. The blank's layer has as many cations as this one. What HSE06 adds to the blank is taken from a blank with eight. No cell was tested for whether bonds still join the silica to the hafnia.", "check_against_measurements": "At this dose the method failed its check. With La, Al and Y, mean shifts from the blank were 0.165 V off, where predicting no shift gives 0.166, though the three came out in the measured order. From the stack with no layer, which wasn't the check's zero, they were 0.05 V off. The measured values were interpolated or scaled from other doses, and the other elements and quantities are unchecked at this one. No measured shift was compared for Lu. No measured shift was compared for Nb.", "limits": "There is no silicon channel, gate metal or fixed charge, and the layer was put at the interface by hand. The potentials have no explicit long-range electrostatics. PET-MAD's energies favour large dipoles more than r²SCAN's do, so it probably exaggerates differences between layers. The slab's free faces can set its gap. The melt's height is fixed by an assumed volume for each oxide, which the added thickness mostly repeats.", "note": "This is one small glass. Its step scatters from glass to glass by 0.6 to 1.2 V, depending on the layer, so only the mean of many is a prediction. A state's shares are as the DFT code divides it among the atoms, and another division would give other shares.", "zero_of_the_shifts": "The blank only adds HfO₂ to HfO₂, which should shift nothing, yet its vacuum step lies 0.21 ± 0.05 V from that of the stack with no layer, for an unknown cause. So the zero of these shifts is unsure by about that much, and those from the blank were mostly more negative than the measured ones. This layer's mean shift is negative from the blank and positive from the stack with no layer, so the calculation doesn't show which way it moves a threshold.", "threshold_shift_of_all_cells_V": {"mean": -0.045, "standard_error": 0.076, "cells": 127, "mean_from_the_stack_with_no_layer": 0.175}, "left_out_of_the_mean_because": "the gap was under 0.2 eV", "r2SCAN": {"vacuum_step_hafnia_less_silica_eV": -2.894, "slab_gap_eV": 0.033, "highest_filled_state_shares": {"Si": 0.04, "O": 0.96, "Hf": 0.0, "Nb": 0.0, "Lu": 0.0}, "lowest_empty_state_shares": {"Si": 0.01, "O": 0.32, "Hf": 0.06, "Nb": 0.61, "Lu": 0.0}, "threshold_shift_V": 1.733, "largest_force_left_eV_per_angstrom": 0.068, "dopants": {"Lu": {"effective_coordination_number": 4.52, "oxygen_bond_angstrom": 2.169, "share_of_its_oxygens_on_Si": 0.8, "share_of_its_oxygens_on_Hf": 0.3}, "Nb": {"effective_coordination_number": 5.57, "oxygen_bond_angstrom": 1.978, "share_of_its_oxygens_on_Si": 0.58, "share_of_its_oxygens_on_Hf": 0.5}}, "Si_O_Si_bridges": 39, "oxygens_on_one_Si": 18, "O_O_bonds": 0}, "structure_from_the_learned_potentials": {"cell_angstrom": [10.5, 10.5, 28.0], "elements": "Si Si O O Si O O Si O Si Si Si O O O O Si Si O O O O Si O O O O O Si O Si O O O O O Si O Si O Si O O O O O O O O O Si O Si Si Si Si O Si O O O O O Si Si O O O O O O Si O Hf O Hf O O O O O O O O O Hf O Hf Hf O O O O O O Hf Hf O Hf Hf O O O O O O Hf Hf O Hf Hf Hf O O Hf O Hf O O Hf O Hf O O Hf Hf O Hf O O O O O O Hf O O O O Hf O Hf O O O Nb Lu O Lu Nb O O O O O O", "tags": "011000010001101000101101010110100101011010111000000101110001111011010101222121111121211212211212111121122221112122212222222212112221112211221111111111111111", "positions_angstrom": [[4.136, 7.156, 6.337], [9.222, 0.314, 12.561], [7.69, 4.162, 12.608], [8.192, 3.64, 8.656], [0.783, 10.255, 5.989], [3.46, 0.611, 9.021], [5.888, 6.121, 8.556], [2.74, 6.502, 10.751], [10.328, 5.417, 7.934], [1.398, 2.364, 6.483], [1.23, 7.497, 5.908], [8.183, 7.144, 15.998], [1.924, 2.454, 13.136], [1.045, 3.868, 6.059], [3.662, 2.568, 10.562], [9.166, 0.664, 8.854], [3.33, 0.616, 7.414], [4.938, 7.411, 8.953], [9.715, 7.686, 9.593], [4.761, 0.127, 6.875], [0.88, 3.452, 15.298], [5.362, 5.095, 13.395], [5.347, 4.935, 7.534], [2.952, 0.274, 11.603], [4.253, 4.158, 8.443], [5.884, 8.516, 12.586], [7.31, 9.97, 7.09], [1.447, 6.564, 9.836], [10.18, 8.895, 10.625], [4.71, 5.647, 6.218], [8.901, 3.204, 13.104], [0.608, 2.029, 7.864], [0.932, 1.259, 5.354], [0.617, 9.889, 9.704], [3.703, 7.352, 7.896], [3.278, 5.027, 10.759], [5.804, 9.42, 7.159], [5.671, 4.08, 10.92], [1.231, 3.793, 13.766], [8.168, 1.87, 6.709], [0.242, 0.963, 9.129], [9.794, 10.191, 6.586], [0.298, 0.254, 13.005], [8.935, 1.866, 12.156], [2.579, 7.124, 12.264], [0.265, 6.257, 5.465], [1.03, 7.616, 7.538], [5.348, 8.243, 6.09], [2.071, 10.156, 7.008], [5.714, 8.797, 8.662], [7.937, 3.423, 7.082], [1.191, 1.722, 10.225], [8.584, 0.428, 7.333], [2.764, 1.271, 10.358], [4.276, 3.948, 10.09], [1.406, 7.912, 13.182], [6.418, 3.913, 6.905], [10.377, 4.962, 6.372], [2.784, 7.264, 5.48], [4.08, 7.483, 10.368], [0.343, 8.198, 11.99], [10.31, 4.03, 13.001], [4.748, 6.972, 15.153], [0.256, 6.779, 8.703], [6.083, 3.917, 12.491], [8.378, 10.414, 13.876], [2.973, 2.084, 6.784], [9.002, 9.791, 11.311], [0.846, 8.879, 5.138], [0.949, 7.321, 14.645], [8.918, 4.305, 6.127], [5.034, 1.874, 14.454], [3.481, 0.307, 22.798], [10.101, 7.304, 21.334], [5.967, 2.055, 21.034], [8.687, 5.46, 18.756], [5.965, 5.554, 21.041], [7.378, 1.203, 17.607], [10.15, 5.604, 17.228], [4.636, 5.508, 17.108], [4.418, 3.209, 15.131], [4.233, 1.557, 17.081], [0.716, 9.053, 21.042], [7.516, 3.868, 18.653], [0.714, 5.555, 21.048], [3.416, 5.416, 18.648], [2.106, 5.57, 16.472], [2.188, 2.055, 22.426], [0.619, 0.362, 17.237], [8.73, 3.803, 22.803], [8.691, 2.06, 20.839], [4.29, 9.054, 17.16], [9.503, 7.857, 16.638], [3.444, 2.062, 20.842], [9.533, 7.35, 19.228], [10.101, 3.805, 21.331], [8.171, 0.982, 15.503], [2.379, 9.149, 13.602], [0.668, 3.909, 17.142], [8.619, 2.263, 18.768], [5.966, 9.054, 21.039], [1.366, 8.912, 17.146], [2.118, 0.372, 18.654], [3.442, 9.053, 20.846], [3.479, 3.804, 22.801], [8.688, 5.554, 20.846], [2.187, 5.553, 22.431], [2.989, 8.882, 18.701], [6.94, 8.185, 15.696], [8.745, 9.066, 18.51], [2.187, 9.053, 22.429], [3.472, 2.06, 18.766], [8.73, 0.307, 22.793], [8.728, 7.304, 22.804], [7.436, 9.053, 22.427], [2.205, 3.639, 18.346], [10.104, 0.305, 21.326], [6.289, 3.803, 22.852], [3.438, 5.554, 20.844], [7.438, 2.055, 22.423], [3.478, 7.304, 22.799], [4.854, 0.305, 21.328], [6.291, 0.306, 22.852], [1.038, 3.803, 22.858], [3.906, 5.11, 15.027], [7.436, 5.553, 22.429], [8.652, 2.664, 14.636], [5.526, 7.382, 17.071], [1.041, 0.306, 22.852], [1.038, 7.306, 22.862], [6.288, 7.305, 22.855], [4.742, 0.338, 19.241], [10.07, 2.176, 17.268], [9.759, 0.26, 19.151], [4.85, 3.804, 21.327], [8.69, 9.051, 20.844], [4.537, 3.772, 19.268], [7.465, 6.406, 17.346], [0.716, 2.056, 21.039], [4.851, 7.302, 21.328], [2.026, 7.06, 18.492], [5.604, 0.199, 17.413], [6.825, 9.024, 18.163], [4.543, 7.277, 19.081], [8.312, 6.302, 14.68], [0.9, 7.111, 16.608], [4.047, 9.015, 12.142], [10.019, 3.879, 19.172], [6.441, 7.019, 13.796], [2.017, 0.67, 13.704], [5.772, 2.433, 13.1], [6.137, 0.998, 15.365], [1.484, 0.747, 15.492], [9.301, 10.217, 16.69], [2.35, 4.946, 13.78], [3.956, 0.736, 14.048]]}, "structure_after_r2SCAN": {"cell_angstrom": [10.5, 10.5, 28.0], "elements": "Si Si O O Si O O Si O Si Si Si O O O O Si Si O O O O Si O O O O O Si O Si O O O O O Si O Si O Si O O O O O O O O O Si O Si Si Si Si O Si O O O O O Si Si O O O O O O Si O Hf O Hf O O O O O O O O O Hf O Hf Hf O O O O O O Hf Hf O Hf Hf O O O O O O Hf Hf O Hf Hf Hf O O Hf O Hf O O Hf O Hf O O Hf Hf O Hf O O O O O O Hf O O O O Hf O Hf O O O Nb Lu O Lu Nb O O O O O O", "tags": "011000010001101000101101010110100101011010111000000101110001111011010101222121111121211212211212111121122221112122212222222212112221112211221111111111111111", "positions_angstrom": [[4.136, 7.156, 6.337], [9.245, 0.352, 12.38], [7.775, 4.192, 12.32], [8.192, 3.64, 8.656], [0.783, 10.255, 5.989], [3.46, 0.611, 9.021], [5.888, 6.121, 8.556], [2.773, 6.521, 10.713], [10.328, 5.417, 7.934], [1.398, 2.364, 6.483], [1.23, 7.497, 5.908], [8.232, 7.082, 15.66], [2.049, 2.444, 12.913], [1.045, 3.868, 6.059], [3.639, 2.563, 10.58], [9.166, 0.664, 8.854], [3.33, 0.616, 7.414], [4.938, 7.411, 8.953], [9.702, 7.681, 9.561], [4.761, 0.127, 6.875], [0.87, 3.449, 14.961], [5.456, 5.0, 13.164], [5.347, 4.935, 7.534], [2.893, 0.202, 11.524], [4.253, 4.158, 8.443], [6.014, 8.483, 12.314], [7.31, 9.97, 7.09], [1.455, 6.574, 9.835], [10.196, 8.899, 10.541], [4.71, 5.647, 6.218], [8.99, 3.23, 12.794], [0.608, 2.029, 7.864], [0.932, 1.259, 5.354], [0.636, 9.897, 9.644], [3.703, 7.352, 7.896], [3.324, 5.047, 10.752], [5.804, 9.42, 7.159], [5.719, 4.024, 10.722], [1.298, 3.787, 13.453], [8.168, 1.87, 6.709], [0.233, 0.98, 9.106], [9.794, 10.191, 6.586], [0.317, 0.314, 12.868], [8.985, 1.873, 11.884], [2.618, 7.174, 12.214], [0.265, 6.257, 5.465], [1.03, 7.616, 7.538], [5.348, 8.243, 6.09], [2.071, 10.156, 7.008], [5.714, 8.797, 8.662], [7.937, 3.423, 7.082], [1.176, 1.725, 10.216], [8.584, 0.428, 7.333], [2.742, 1.268, 10.326], [4.256, 3.926, 10.048], [1.415, 7.913, 13.09], [6.418, 3.913, 6.905], [10.377, 4.962, 6.372], [2.784, 7.264, 5.48], [4.092, 7.505, 10.358], [0.352, 8.22, 11.92], [10.411, 4.022, 12.641], [4.796, 6.937, 14.77], [0.256, 6.779, 8.703], [6.192, 3.847, 12.245], [8.407, 10.489, 13.702], [2.973, 2.084, 6.784], [9.0, 9.772, 11.205], [0.846, 8.879, 5.138], [0.957, 7.221, 14.498], [8.918, 4.305, 6.127], [5.107, 1.802, 14.158], [3.42, 0.227, 22.437], [10.04, 7.225, 20.974], [5.906, 1.975, 20.674], [8.653, 5.39, 18.392], [5.904, 5.474, 20.681], [7.366, 1.058, 17.37], [10.127, 5.512, 16.906], [4.689, 5.433, 16.745], [4.424, 3.121, 14.8], [4.24, 1.468, 16.722], [0.655, 8.973, 20.681], [7.486, 3.797, 18.28], [0.652, 5.476, 20.687], [3.395, 5.339, 18.237], [2.153, 5.451, 16.305], [2.127, 1.976, 22.066], [0.618, 0.305, 16.964], [8.668, 3.724, 22.442], [8.629, 1.98, 20.478], [4.286, 8.976, 16.775], [9.493, 7.809, 16.38], [3.382, 1.982, 20.482], [9.516, 7.274, 18.884], [10.04, 3.725, 20.971], [8.266, 1.081, 15.294], [2.332, 9.157, 13.598], [0.641, 3.818, 16.801], [8.578, 2.202, 18.438], [5.905, 8.974, 20.678], [1.352, 8.891, 16.903], [2.116, 0.332, 18.372], [3.38, 8.973, 20.485], [3.418, 3.724, 22.44], [8.626, 5.474, 20.485], [2.126, 5.474, 22.07], [3.01, 8.861, 18.344], [6.983, 8.098, 15.324], [8.728, 9.004, 18.129], [2.126, 8.973, 22.069], [3.474, 1.98, 18.399], [8.669, 0.228, 22.432], [8.667, 7.225, 22.444], [7.375, 8.973, 22.066], [2.163, 3.482, 18.004], [10.043, 0.225, 20.965], [6.227, 3.724, 22.491], [3.377, 5.474, 20.484], [7.377, 1.976, 22.062], [3.417, 7.224, 22.439], [4.793, 0.226, 20.967], [6.23, 0.227, 22.492], [0.977, 3.723, 22.498], [3.99, 5.044, 14.708], [7.375, 5.474, 22.069], [8.713, 2.728, 14.331], [5.545, 7.315, 16.686], [0.98, 0.226, 22.492], [0.977, 7.227, 22.501], [6.227, 7.225, 22.494], [4.717, 0.209, 18.875], [9.926, 2.12, 16.844], [9.764, 0.201, 18.819], [4.789, 3.724, 20.966], [8.629, 8.971, 20.483], [4.505, 3.71, 18.904], [7.467, 6.308, 16.965], [0.655, 1.977, 20.678], [4.79, 7.223, 20.968], [2.01, 7.022, 18.221], [5.594, 0.104, 17.024], [6.815, 8.902, 17.789], [4.525, 7.192, 18.712], [8.447, 6.257, 14.345], [0.901, 7.032, 16.438], [4.128, 9.061, 12.208], [9.983, 3.794, 18.823], [6.57, 6.92, 13.419], [2.047, 0.672, 13.524], [5.908, 2.359, 12.844], [6.223, 1.01, 15.111], [1.578, 0.857, 15.333], [9.325, 10.154, 16.374], [2.404, 4.943, 13.522], [4.077, 0.603, 13.769]]}, "run_times": ["melt and quench of 2 cells with the learned potential PET-MAD, 64 runs (156 atoms): 2,317 to 8,830 s each on 4 vCPUs (AMD EPYC, Intel Xeon).", "r²SCAN relaxation, 128 runs (156 atoms): 82 to 700 s each on 16 vCPUs (AMD EPYC, Intel Xeon).", "HSE06 single point, 4 runs (156 atoms): 394 to 645 s each on 16 vCPUs (AMD EPYC, Intel Xeon)."]}